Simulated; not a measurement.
{"what": "The passage of one Ru atom through monolayer h-BN with no defect, at 6% biaxial tension.", "series": ["Metals through monolayer h-BN with no defect, at 6% biaxial tension (the metal changes)", "Ru through monolayer h-BN with no defect, under biaxial tension (the strain changes)"], "method": "Plane-wave PAW DFT in our DFT code, with a smooth cutoff about 510 eV, Gaussian smearing of 0.01 eV, a dipole correction and a search for lower electronic states at each minimum and top. Structures, and every value that names no other method, are from r²SCAN+rVV10 on Γ alone, at its own lattice constant. The values of HSE06+rVV10, rev-vdW-DF2, RPBE are single points at those structures, and not their own minima or saddles. HSE06's rVV10 has our DFT code's own fitted damping. RPBE has no dispersion. The periodic cell is neutral, with one guest, and the sheet free-standing, with no substrate, metal film or field. Energies are static, with no zero-point or thermal terms, and with collinear spin and no spin–orbit coupling.", "search": "The learned potential PET-MAD-S 1.6 proposed the structures: it dropped the atom on up to ten spots of each face (or of one, where they're alike) and put it at 16 random places in the sheet, all within 2.3 Å of the cell's middle, and relaxed 7 ways through, of which 2 had their minima relaxed in DFT. The minima and tops given here were then relaxed in r²SCAN+rVV10, with every atom free and the cell fixed, the tops by a climbing elastic band. The atom was also dropped on any of the usual sites that those lacked in r²SCAN+rVV10 itself. The path is the lowest over all those hops, which may be joined through copies by symmetry. Hops that looked far lower than the highest weren't climbed. No path was tried on which the atom stays behind in place of one of the sheet's, so a lower route may exist.", "lab_check": "The barriers are unchecked, as we found no measured one for a metal's passage through a known opening. Against related measurements, mostly on supported sheets or bulk crystals, r²SCAN+rVV10 missed two of our marks. Taking a top under the free atom's energy plus 0.3 eV as passable, it gave 4 of 5 reported outcomes (3 of them inferred with DFT's help), but not the only one that was blocked, Au at bilayer silica. For K on graphene it gave a binding 46% (0.46 eV) stronger, and a height just over 7% lower, than those on graphite, against marks of 25% and 7%. It met our marks on 6 bond lengths in graphene's holes (1.2% off on average; 4 are EXAFS fits of N-doped carbon powders) and on adatoms' sites and magnetism (5 of 6 right, but not Co's site).", "known_errors": "The search can miss a lower path or minimum. A second one, with other random starts and twice the effort, moved 5 of 58 random cases' barriers by over 0.1 eV: one down by 0.4 eV (53%), and four up by 8 to 14%. Another learned potential led DFT to a barrier over 0.1 eV lower in 2 of 27 (by 4 to 5%), and to such a deeper minimum in 1 of 28 (by 7% of its binding). Cells about twice as large moved 10 barriers by 0.05 eV on average (1.5% of their mean, but 45% of the smallest), and their binding energies by up to 7%, though the cases that depend most on the k-mesh weren't among them. In 4 cases VASP, on the same structures, differed by up to 0.02 eV in the barrier (at most 8%) and up to 0.13 eV in the binding energy (29% of that one).", "definitions": "A minimum counts if the guest has pulled none of the sheet's atoms from its place, or else only where no other was found. A landing is the lowest such one that an atom dropped from that side relaxed into, which can lie within the sheet, or at which the proposed paths stopped at over 0.5 Å from the middle on that side, if the way from there has the same top. A barrier is the path's top over that landing, so it leaves out the energy to get away again afterwards. The binding energy is the free atom's and the empty sheet's, less that of the deepest minimum that counts, which needn't lie on the path. A height is over the sheet's middle plane, as that lies about the atom. The solid metal is hcp Ru.", "empty_sheet": {"cell": "B36N36", "unstrained_lattice_constant_A": 2.499, "faces_are_alike": true, "widest_straight_channel_radius_to_the_nuclei_A": 1.53, "buckling_A": 0.0, "cell_moment_muB": {"r²SCAN+rVV10": 0.0, "HSE06+rVV10": 0.0, "rev-vdW-DF2": 0.0, "RPBE": 0.0}, "highest_filled_and_lowest_empty_level_from_the_upper_vacuum_eV": {"r²SCAN+rVV10": [-6.24, -1.36], "HSE06+rVV10": [-6.78, -1.17]}}, "free_atom_moment_muB": {"r²SCAN+rVV10": 4.0, "HSE06+rVV10": 4.0, "rev-vdW-DF2": 4.0, "RPBE": 4.0}, "energies": {"barrier_from_above_eV": {"r²SCAN+rVV10": 3.16, "HSE06+rVV10": 3.31, "rev-vdW-DF2": 3.19, "RPBE": 3.56}, "binding_energy_eV": {"r²SCAN+rVV10": 1.47, "HSE06+rVV10": 1.36, "rev-vdW-DF2": 1.71, "RPBE": 0.94}, "top_over_the_free_atom_eV": {"r²SCAN+rVV10": 1.69, "HSE06+rVV10": 1.95, "rev-vdW-DF2": 1.48, "RPBE": 2.63}, "deepest_minimum_over_the_solid_metal_eV": {"r²SCAN+rVV10": 5.2}, "top_over_the_solid_metal_eV": {"r²SCAN+rVV10": 8.36}}, "agreement": {"barrier_from_above": "The 4 functionals span 0.40 eV (13% of r²SCAN+rVV10's value), and agree on the sign.", "binding_energy": "The 4 functionals span 0.77 eV (52% of r²SCAN+rVV10's value), and agree on the sign.", "top_over_the_free_atom": "The 4 functionals span 1.15 eV (68% of r²SCAN+rVV10's value), and agree on the sign."}, "rates": {"about": "log₁₀ of the passages a second of an atom at the upper landing, by Arrhenius's law with an assumed, and not calculated, attempt frequency of 10¹³ per second. It leaves out getting away on the far side, and the atom's leaving by easier ways.", "at_100_C": {"r²SCAN+rVV10": -29.7, "HSE06+rVV10": -31.7, "rev-vdW-DF2": -30.1, "RPBE": -35.1, "spread_in_decades": 5.4}, "at_400_C": {"r²SCAN+rVV10": -10.7, "HSE06+rVV10": -11.8, "rev-vdW-DF2": -10.9, "RPBE": -13.7, "spread_in_decades": 3.0}}, "landing_from_above": {"height_A": 1.69, "nearest_neighbours_A": {"B": [2.27, 2.27, 2.27], "N": [2.34, 2.34, 2.34]}, "guest_hirshfeld_moment_muB": 1.85, "guest_bader_charge_e": 0.28, "largest_move_of_a_sheet_atom_A": 0.07, "cell_moment_muB": {"r²SCAN+rVV10": 2.0, "HSE06+rVV10": 2.0, "rev-vdW-DF2": 2.0, "RPBE": 2.0}, "highest_filled_and_lowest_empty_level_from_the_upper_vacuum_eV": {"r²SCAN+rVV10": [-4.43, -2.85], "HSE06+rVV10": [-5.12, -2.57]}}, "top_of_the_path": {"height_A": 0.11, "nearest_neighbours_A": {"B": [1.91, 1.98, 2.36], "N": [1.95, 2.04, 2.33]}, "guest_hirshfeld_moment_muB": 1.5, "guest_bader_charge_e": 0.3, "sheet_bonds_opened": ["B–N from 1.53 to 3.13 Å", "B–N from 1.53 to 2.86 Å"], "largest_move_of_a_sheet_atom_A": 1.39, "cell_moment_muB": {"r²SCAN+rVV10": 2.0, "HSE06+rVV10": 2.0, "rev-vdW-DF2": 2.0, "RPBE": 2.0}, "highest_filled_and_lowest_empty_level_from_the_upper_vacuum_eV": {"r²SCAN+rVV10": [-5.02, -3.62], "HSE06+rVV10": [-5.68, -3.14]}, "energy_of_bending_the_sheet_alone_eV": 8.12}, "path": {"about": "From above to below, in r²SCAN+rVV10. Energies count from the landing from above, and the images' include the smearing's entropy.", "steps": [{"minimum_eV": 0.0, "height_A": 1.69, "nearest_neighbours_A": {"B": [2.27, 2.27, 2.27], "N": [2.34, 2.34, 2.34]}}, {"hop": "climbed", "top_eV": 3.16, "images_height_A": [1.69, 1.54, 1.18, 0.9, 0.11, -0.6, -0.96], "images_eV": [0.0, 1.22, 2.19, 2.63, 3.16, 2.25, 1.84], "images_cell_moment_muB": [2.0, 2.0, 0.0, 0.0, 2.0, 0.0, 0.0]}, {"minimum_eV": 1.84, "height_A": -0.96, "nearest_neighbours_A": {"B": [1.93, 2.03, 2.38], "N": [1.94, 1.98]}}, {"hop": "climbed", "top_eV": 2.04, "images_height_A": [-0.96, -1.04, -1.21, -1.59, -1.69], "images_eV": [1.84, 1.93, 2.04, 1.21, 0.0], "images_cell_moment_muB": [0.0, 0.0, 0.0, 2.0, 2.0]}, {"minimum_eV": 0.0, "height_A": -1.69, "nearest_neighbours_A": {"B": [2.27, 2.27, 2.27], "N": [2.34, 2.34, 2.34]}}], "higher_paths_tops_eV": [3.67]}, "structures": {"about": "Cartesian positions in Å, from r²SCAN+rVV10, of the guest and of 24 of the sheet's atoms about its way.", "cell": [[15.896, 0.0, 0.0], [-7.948, 13.767, 0.0], [0.0, 0.0, 14.0]], "empty": ["B 0.00 1.53 0.00", "N 1.32 0.76 0.00", "B -1.32 3.82 0.00", "N 0.00 3.06 0.00", "B 2.65 -3.06 0.00", "B 1.32 -0.76 0.00", "N 2.65 -1.53 0.00", "B 2.65 1.53 0.00", "N 3.97 0.76 0.00", "B 1.32 3.82 0.00", "N 2.65 3.06 0.00", "B 3.97 -0.76 0.00", "N -3.97 0.76 0.00", "B -2.65 -3.06 0.00", "N -1.32 -3.82 0.00", "B -3.97 -0.76 0.00", "N -2.65 -1.53 0.00", "B -2.65 1.53 0.00", "N -1.32 0.76 0.00", "N -2.65 3.06 0.00", "B 0.00 -3.06 0.00", "N 1.32 -3.82 0.00", "B -1.32 -0.76 0.00", "N 0.00 -1.53 0.00"], "landing_from_above": ["Ru 0.01 0.01 1.68", "B 0.00 1.55 0.03", "N 1.35 0.78 -0.07", "B -1.32 3.84 0.00", "N 0.00 3.09 0.01", "B 2.66 -3.06 0.00", "B 1.34 -0.78 0.03", "N 2.68 -1.54 0.01", "B 2.67 1.54 -0.01", "N 3.98 0.77 0.00", "B 1.32 3.84 0.00", "N 2.65 3.07 0.00", "B 3.98 -0.77 0.00", "N -3.98 0.77 0.00", "B -2.66 -3.06 0.00", "N -1.33 -3.83 0.00", "B -3.98 -0.77 0.00", "N -2.67 -1.54 0.01", "B -2.67 1.54 -0.01", "N -1.35 0.78 -0.07", "N -2.65 3.07 0.00", "B 0.00 -3.08 -0.01", "N 1.33 -3.83 0.00", "B -1.34 -0.78 0.03", "N 0.00 -1.55 -0.07"], "top_of_the_path": ["Ru 0.22 0.54 -0.09", "B 0.56 2.17 -1.01", "N 1.71 1.41 -1.17", "B -1.30 3.89 -0.15", "N 0.13 3.40 -0.46", "B 2.65 -3.16 0.05", "B 1.28 -1.13 0.05", "N 2.65 -1.65 0.01", "B 2.86 1.77 -0.41", "N 4.02 0.81 -0.11", "B 1.46 4.05 -0.15", "N 2.78 3.26 -0.08", "B 3.95 -0.75 -0.05", "N -4.08 0.70 0.07", "B -2.73 -3.17 0.08", "N -1.38 -3.93 0.09", "B -4.09 -0.84 0.09", "N -2.81 -1.69 0.12", "B -2.75 1.42 0.14", "N -1.67 0.49 0.40", "N -2.61 3.01 -0.01", "B -0.06 -3.22 0.12", "N 1.31 -3.92 0.07", "B -1.58 -0.94 0.26", "N -0.09 -1.75 0.21"]}, "run_times": ["relaxation with r²SCAN+rVV10 in our DFT code (2 atoms): 4 s on 8 vCPUs (AMD EPYC).", "starting structures, relaxed by the learned potential PET-MAD-S 1.6 (72 atoms): 60 s on 4 vCPUs (AMD EPYC).", "r²SCAN+rVV10 relaxations in our DFT code, with searches for lower electronic states, 11 runs (72 to 73 atoms): 38 to 939 s each on 16 vCPUs (AMD EPYC, Intel Xeon).", "a search for resting places and paths, by the learned potential PET-MAD-S 1.6 (73 atoms): 950 s on 8 vCPUs (AMD EPYC).", "r²SCAN+rVV10 climbing elastic band in our DFT code, with a search for lower electronic states at its top, 3 runs (73 atoms): 869 to 1,949 s each on 16 vCPUs (AMD EPYC, Intel Xeon).", "single points in our DFT code, with searches for lower electronic states, by r²SCAN+rVV10, rev-vdW-DF2, RPBE, 4 runs (1 to 73 atoms): 44 to 234 s each on 16 vCPUs (AMD EPYC).", "HSE06+rVV10 single point in our DFT code, started from r²SCAN+rVV10's, with searches for lower electronic states, 4 runs (1 to 73 atoms): 16 to 25 s each on one H200.", "single points in our DFT code, with searches for lower electronic states, by r²SCAN+rVV10 (72 atoms): 81 s on 16 vCPUs (Intel Xeon).", "r²SCAN+rVV10 relaxation of the solid metal in our DFT code (2 atoms): 12 s on 8 vCPUs (AMD EPYC)."]}